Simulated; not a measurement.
{"formula": "WP", "space_group": "Pnma", "property": "plasma frequency and Fermi velocity", "method": {"name": "r²SCAN", "program": "The DFT code and BoltzTraP2 26.3.1", "known_error": "In our tests on 28 metals, its plasma frequencies missed the measured ones by 13% in the median and were mostly too high, most of all in the magnets Fe and FeSn, at 1.7 and 2.6 times the measured."}, "notes": ["BoltzTraP2 interpolated the bands from 744 irreducible k-points. The sums over the Fermi surface are at 300 K, without spin–orbit coupling. The plasma frequency is Drude's, unscreened. All electrons are taken to have one mean free path λ, which isn't calculated. Correlations that make electrons heavier are left out.", "The remaining notes are on the crystal's structure and ground state.", "A real form can lie above another if it is made at high pressure or temperature. DFT can also misrank two forms, as r²SCAN puts rutile above anatase, and hcp Co above bcc."], "structure": {"cell": {"a": 5.738, "b": 3.265, "c": 6.208}, "sites": [["W", "4c", 0.0137, 0.25, 0.1875], ["P", "4c", 0.1851, 0.25, 0.5673]], "relaxed_in": "r²SCAN", "starting_structure": "a calculated one from the Materials Project"}, "values": {"plasma_frequency_eV": 3.66, "rms_fermi_velocity_1e5_m_per_s": 4.44, "resistivity_times_mean_free_path_1e-16_ohm_m2": 17.3, "lowest_plasma_frequency_eV": 2.78, "highest_plasma_frequency_eV": 4.18, "resistivity_times_mean_free_path_along_best_axis_1e-16_ohm_m2": 13.2, "resistivity_times_mean_free_path_along_worst_axis_1e-16_ohm_m2": 27.6}, "ground_state": {"method": "r²SCAN", "program": "dft", "energy_above_hull_meV_per_atom": 34, "magnetic_order": "none"}, "notes_on_the_results": {"notes": ["The plasma frequency is 4.18 eV along a, 3.86 along b and 2.78 along c, with a root mean square of 3.66.", "The resistivity times λ is 13.2 × 10⁻¹⁶ Ω m² along a, 16.2 along b and 27.6 along c, with a harmonic mean of 17.3.", "The remaining notes are on the crystal's structure and ground state.", "The crystal lies 34 meV per atom above another structure of this formula, one built by analogy with a form of MoP, in space group P-6m2."]}, "run_times": {"this_property": ["r²SCAN single point with band energies (8 atoms, 400 k-points, bands at 117 k-points): 14 s on 4 vCPUs (AMD EPYC).", "r²SCAN single point with band energies, 4 runs (8 atoms, 400 k-points): from 8 s (bands at 320 k-points) to 9 s (bands at 744 k-points) on 16 vCPUs (AMD EPYC), summing to 35 s.", "BoltzTraP2, band interpolation and Boltzmann transport, 3 runs (8 atoms, 5 bands): from 5 s (117 irreducible k-points) to 8 s (744 irreducible k-points) on 4 vCPUs (AMD EPYC), summing to 18 s.", "Together these used 11 vCPU-minutes."]}}